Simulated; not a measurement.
{"formula": "CmTaO4", "space_group": "P2/c", "property": "refractive index and optical absorption", "method": {"name": "r²SCAN by independent particles, moved to HSE06's gap, without excitons, local fields, phonons or spin–orbit coupling", "program": "dft", "known_error": "We have no test on magnets, and in our tests on 54 other crystals with direct gaps over 1.2 eV, it missed the refractive index measured below the gap by 3% on average."}, "notes": ["In a magnet one shift for all transitions is crude, and those within an ion's own shell, which colour many such crystals, are missing. If p, d or f levels of Cm form a band edge, spin–orbit coupling mixes them, which can brighten a weak or forbidden transition, though not one that parity forbids, and can shrink the spread between polarisations. r²SCAN misplaces the f levels of Cm, so the transitions from or to them are unreliable.", "Spin–orbit coupling, which is left out, narrows the band gap by an estimated 0.54 eV, and may move the onsets by as much.", "The onsets share the error of HSE06's gap. We have no test on such magnets, and in our tests on four magnetic dioxides of actinides HSE06 missed the measured gap by 0.3 eV on average.", "Coordinates of k are in the reciprocal axes of the conventional cell.", "The remaining notes are on the crystal's structure and ground state.", "Nearly all the compounds of Cm from which the hull is built are copies of like elements' compounds, so a missing competing phase is likelier than usual.", "In a wide-gap oxide of Ti, V, Nb, Ta, Mo or W, the gap in r²SCAN is typically 0 to 15% below the measured edge of absorption, by our tests.", "With spin–orbit coupling a gap in r²SCAN is usually too narrow, so it needn't be nearer the real one than the gap without.", "r²SCAN can choose the wrong magnetic order, or give one to a crystal that really has none."], "structure": {"cell": {"a": 5.229, "b": 5.59, "c": 5.41, "beta": 96.72}, "sites": [["Cm", "2e", 0, 0.2341, 0.25], ["Ta", "2f", 0.5, 0.6875, 0.25], ["O", "4g", 0.2557, 0.0927, 0.6097], ["O", "4g", 0.2751, 0.4367, 0.993]], "relaxed_in": "r²SCAN", "starting_structure": "a guess, made by putting other elements into another crystal's structure, with its cell estimated from like compounds, by learned potentials and a fit to DFT's volumes"}, "values": {"refractive_index_at_long_wavelengths": 2.08, "electronic_permittivity": 4.32, "refractive_index_at_589_nm": 2.12, "refractive_index_at_589_nm_by_polarisation": {"at 13° from c": 2.06, "along b": 2.09, "at 20° from a": 2.19}, "birefringence_at_long_wavelengths": 0.116, "birefringence_at_589_nm": 0.127, "abbe_number": 42, "onset_of_direct_absorption_at_1_per_μm_eV": 5.49, "onset_above_band_gap_eV": 0.23, "onset_of_direct_absorption_at_10_per_μm_eV": 5.64, "direct_absorption_at_589_nm_per_μm": 0, "efficiency_of_an_ideal_solar_cell_0.5_μm_thick_by_direct_absorption_percent": 0.0}, "ground_state": {"method": "r²SCAN", "program": "dft", "energy_above_hull_meV_per_atom": 0, "magnetic_order": "antiferromagnetic"}, "notes_on_the_results": {"notes": ["Every transition is moved up by 1.59 eV, which makes the least direct gap 5.41 eV, as in HSE06. The band gap in HSE06 is 5.25 eV, and without phonons nothing is absorbed between the two.", "The transition across r²SCAN's least direct gap, at a point near k = (0.39, 0.5, 0.36), is weak: its Kane energy 2|p|²/m is 0.02 eV, as a mean over polarisations. The first transition at that point whose mean Kane energy is 1 eV or more lies 1.91 eV higher.", "Some polarisation reaches 1 per μm at 5.45 eV, and at 5.55 eV all of them do, a spread of 0.10 eV. The first polarisation lies nearly perpendicular to the bc plane and the last perpendicular to the ab plane, 82° apart.", "Up to 12 eV, the mean ε₂, smoothed by 0.1 eV, has peaks of 2.5 at 6.1 eV and 5.8 at 8.2 eV."]}, "run_times": {"this_property": ["HSE06 single point with band energies (12 atoms, 36 k-points, bands at 11 k-points, spin-polarised): 3.3 min on 16 vCPUs (Intel Xeon).", "r²SCAN single point with independent-particle optics, 2 runs (12 atoms, 240 k-points, spin-polarised): 43 s (1 k-point for the optics, 55 empty bands) and 5.8 min (69 empty bands, k·p interpolation between the k-points) on 16 vCPUs.", "Together these used 2.6 vCPU-hours."]}}